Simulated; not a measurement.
{"series": "Cu adatoms at steps of Cu", "what_changes": "the step", "about": "These values are gathered from the members' own records, and the series may have further members that aren't given here. A pair of members is compared in the methods that have both. The methods disagree on it if two put it in opposite orders, each by more than any stated margin, and it's otherwise too close to tell if one is within that margin. Signs are counted likewise. A percentage is null where the mean size is within the margin. Agreement between methods doesn't show that they're right.", "quantities": [{"quantity": "barrier for hopping along the step's foot, in eV", "methods_and_checks": ["Plane-wave PAW in the DFT code. Sites and paths were searched on a learned potential that was corrected to each member's first method, and were converged in every semilocal one, while any hybrid's values are single points. The steps lie only four to six rows apart, and wider terraces weren't tried. That, the slab's thinness and its k-mesh can each move a small value by a large part of itself. A barrier for hopping is the highest saddle on the lowest route that was found from the adatom's lowest site to a copy of it, less that site's energy. Against 5 measured barriers along steps, r²SCAN+rVV10's median error is 35% (0.27 eV), and against 10 measured Ehrlich–Schwoebel barriers it is 0.15 eV (120% of their mean size), with 0.68 eV the worst. PBEsol's are 39% and 136%, and RPBE's 30% and 98%. Always guessing the median measured value would err by 18% and 0.05 eV (44%), so both miss our marks. It was noticed afterwards that one measured descent probably counts from a trap at the step's brink. Counted so, r²SCAN+rVV10's median error falls to 0.10 eV (85%), which still misses. Real steps have kinks, at which descent can be easier."], "members": [{"member": "a B step (with a triangular microfacet) of Cu(111)", "r²SCAN+rVV10": 0.347, "PBEsol": 0.352, "RPBE": 0.293}, {"member": "a close-packed step of Cu(100)", "r²SCAN+rVV10": 0.391, "PBEsol": 0.389, "RPBE": 0.313}, {"member": "an A step (with a square microfacet) of Cu(111)", "r²SCAN+rVV10": 0.348, "PBEsol": 0.355, "RPBE": 0.292}], "agreement": {"margin": 0.02, "all methods": {"on_each_member's_sign": {"agree": 3, "disagree": 0}, "on_each_pair's_order": {"agree": 1, "disagree": 0, "too_close_to_tell": 2}}, "PBEsol against r²SCAN+rVV10": {"on_each_member's_sign": {"agree": 3, "disagree": 0}, "on_each_pair's_order": {"agree": 2, "disagree": 0, "too_close_to_tell": 1}, "mean_difference": 0.00333, "mean_absolute_difference_as_percent_of_the_mean_size": 1.3, "mean_absolute_difference_in_changes_between_members_as_percent_of_their_mean_size": 20.5}, "RPBE against r²SCAN+rVV10": {"on_each_member's_sign": {"agree": 3, "disagree": 0}, "on_each_pair's_order": {"agree": 1, "disagree": 0, "too_close_to_tell": 2}, "mean_difference": -0.0627, "mean_absolute_difference_as_percent_of_the_mean_size": 17.3, "mean_absolute_difference_in_changes_between_members_as_percent_of_their_mean_size": 54.5}}}, {"quantity": "Ehrlich–Schwoebel barrier, by a hop, in eV", "methods_and_checks": ["Plane-wave PAW in the DFT code. Sites and paths were searched on a learned potential that was corrected to each member's first method, and were converged in every semilocal one, while any hybrid's values are single points. The steps lie only four to six rows apart, and wider terraces weren't tried. That, the slab's thinness and its k-mesh can each move a small value by a large part of itself. An Ehrlich–Schwoebel barrier is the descent's saddle less that of the terrace's hop. Against 5 measured barriers along steps, r²SCAN+rVV10's median error is 35% (0.27 eV), and against 10 measured Ehrlich–Schwoebel barriers it is 0.15 eV (120% of their mean size), with 0.68 eV the worst. PBEsol's are 39% and 136%, and RPBE's 30% and 98%. Always guessing the median measured value would err by 18% and 0.05 eV (44%), so both miss our marks. It was noticed afterwards that one measured descent probably counts from a trap at the step's brink. Counted so, r²SCAN+rVV10's median error falls to 0.10 eV (85%), which still misses. Real steps have kinks, at which descent can be easier."], "members": [{"member": "a B step (with a triangular microfacet) of Cu(111)", "r²SCAN+rVV10": 0.499, "PBEsol": 0.477, "RPBE": 0.333}, {"member": "a close-packed step of Cu(100)", "r²SCAN+rVV10": 0.343, "PBEsol": 0.324, "RPBE": 0.222}, {"member": "an A step (with a square microfacet) of Cu(111)", "r²SCAN+rVV10": 0.576, "PBEsol": 0.552, "RPBE": 0.411}], "agreement": {"margin": 0.02, "all methods": {"on_each_member's_sign": {"agree": 3, "disagree": 0}, "on_each_pair's_order": {"agree": 3, "disagree": 0}}, "PBEsol against r²SCAN+rVV10": {"on_each_member's_sign": {"agree": 3, "disagree": 0}, "on_each_pair's_order": {"agree": 3, "disagree": 0}, "mean_difference": -0.0217, "mean_absolute_difference_as_percent_of_the_mean_size": 4.6, "mean_absolute_difference_in_changes_between_members_as_percent_of_their_mean_size": 2.1}, "RPBE against r²SCAN+rVV10": {"on_each_member's_sign": {"agree": 3, "disagree": 0}, "on_each_pair's_order": {"agree": 3, "disagree": 0}, "mean_difference": -0.151, "mean_absolute_difference_as_percent_of_the_mean_size": 31.9, "mean_absolute_difference_in_changes_between_members_as_percent_of_their_mean_size": 19.3}}}, {"quantity": "Ehrlich–Schwoebel barrier, by exchange, in eV", "methods_and_checks": ["Plane-wave PAW in the DFT code. Sites and paths were searched on a learned potential that was corrected to each member's first method, and were converged in every semilocal one, while any hybrid's values are single points. The steps lie only four to six rows apart, and wider terraces weren't tried. That, the slab's thinness and its k-mesh can each move a small value by a large part of itself. An Ehrlich–Schwoebel barrier is the descent's saddle less that of the terrace's hop. Against 5 measured barriers along steps, r²SCAN+rVV10's median error is 35% (0.27 eV), and against 10 measured Ehrlich–Schwoebel barriers it is 0.15 eV (120% of their mean size), with 0.68 eV the worst. PBEsol's are 39% and 136%, and RPBE's 30% and 98%. Always guessing the median measured value would err by 18% and 0.05 eV (44%), so both miss our marks. It was noticed afterwards that one measured descent probably counts from a trap at the step's brink. Counted so, r²SCAN+rVV10's median error falls to 0.10 eV (85%), which still misses. Real steps have kinks, at which descent can be easier."], "members": [{"member": "a B step (with a triangular microfacet) of Cu(111)", "r²SCAN+rVV10": 0.165, "PBEsol": 0.154, "RPBE": 0.151}, {"member": "a close-packed step of Cu(100)", "r²SCAN+rVV10": 0.052, "PBEsol": 0.054, "RPBE": 0.09}, {"member": "an A step (with a square microfacet) of Cu(111)", "r²SCAN+rVV10": 0.369, "PBEsol": 0.363, "RPBE": 0.328}], "agreement": {"margin": 0.02, "all methods": {"on_each_member's_sign": {"agree": 3, "disagree": 0}, "on_each_pair's_order": {"agree": 3, "disagree": 0}}, "PBEsol against r²SCAN+rVV10": {"on_each_member's_sign": {"agree": 3, "disagree": 0}, "on_each_pair's_order": {"agree": 3, "disagree": 0}, "mean_difference": -0.005, "mean_absolute_difference_as_percent_of_the_mean_size": 3.2, "mean_absolute_difference_in_changes_between_members_as_percent_of_their_mean_size": 4.1}, "RPBE against r²SCAN+rVV10": {"on_each_member's_sign": {"agree": 3, "disagree": 0}, "on_each_pair's_order": {"agree": 3, "disagree": 0}, "mean_difference": -0.00567, "mean_absolute_difference_as_percent_of_the_mean_size": 15.9, "mean_absolute_difference_in_changes_between_members_as_percent_of_their_mean_size": 24.9}}}, {"quantity": "energy at the step's foot, from the terrace, in eV", "methods_and_checks": ["Plane-wave PAW in the DFT code. Sites and paths were searched on a learned potential that was corrected to each member's first method, and were converged in every semilocal one, while any hybrid's values are single points. The steps lie only four to six rows apart, and wider terraces weren't tried. That, the slab's thinness and its k-mesh can each move a small value by a large part of itself. It is negative where the step's foot binds the adatom more strongly than the terrace does. It wasn't checked against measurements."], "members": [{"member": "a B step (with a triangular microfacet) of Cu(111)", "r²SCAN+rVV10": -0.701, "PBEsol": -0.697, "RPBE": -0.507}, {"member": "a close-packed step of Cu(100)", "r²SCAN+rVV10": -0.466, "PBEsol": -0.446, "RPBE": -0.321}, {"member": "an A step (with a square microfacet) of Cu(111)", "r²SCAN+rVV10": -0.658, "PBEsol": -0.658, "RPBE": -0.481}], "agreement": {"margin": 0.02, "all methods": {"on_each_member's_sign": {"agree": 3, "disagree": 0}, "on_each_pair's_order": {"agree": 3, "disagree": 0}}, "PBEsol against r²SCAN+rVV10": {"on_each_member's_sign": {"agree": 3, "disagree": 0}, "on_each_pair's_order": {"agree": 3, "disagree": 0}, "mean_difference": 0.008, "mean_absolute_difference_as_percent_of_the_mean_size": 1.3, "mean_absolute_difference_in_changes_between_members_as_percent_of_their_mean_size": 8.5}, "RPBE against r²SCAN+rVV10": {"on_each_member's_sign": {"agree": 3, "disagree": 0}, "on_each_pair's_order": {"agree": 3, "disagree": 0}, "mean_difference": 0.172, "mean_absolute_difference_as_percent_of_the_mean_size": 28.3, "mean_absolute_difference_in_changes_between_members_as_percent_of_their_mean_size": 20.9}}}, {"quantity": "adsorption energy at the step's foot, in eV", "methods_and_checks": ["Plane-wave PAW in the DFT code. Sites and paths were searched on a learned potential that was corrected to each member's first method, and were converged in every semilocal one, while any hybrid's values are single points. The steps lie only four to six rows apart, and wider terraces weren't tried. That, the slab's thinness and its k-mesh can each move a small value by a large part of itself. An adsorption energy is from the clean slab and the free atom, and is negative where the atom binds. Against 26 measured adsorption energies of metal atoms, nearly all on metals, r²SCAN+rVV10's median error is 26% (0.53 eV; always guessing the measured median gives 15%), and it binds too strongly in 21. That misses our mark of 10%."], "members": [{"member": "a B step (with a triangular microfacet) of Cu(111)", "r²SCAN+rVV10": -3.869, "PBEsol": -3.803, "RPBE": -2.826}, {"member": "a close-packed step of Cu(100)", "r²SCAN+rVV10": -3.867, "PBEsol": -3.801, "RPBE": -2.821}, {"member": "an A step (with a square microfacet) of Cu(111)", "r²SCAN+rVV10": -3.845, "PBEsol": -3.775, "RPBE": -2.805}], "agreement": {"margin": 0.02, "all methods": {"on_each_member's_sign": {"agree": 3, "disagree": 0}, "on_each_pair's_order": {"agree": 1, "disagree": 0, "too_close_to_tell": 2}}, "PBEsol against r²SCAN+rVV10": {"on_each_member's_sign": {"agree": 3, "disagree": 0}, "on_each_pair's_order": {"agree": 2, "disagree": 0, "too_close_to_tell": 1}, "mean_difference": 0.0673, "mean_absolute_difference_as_percent_of_the_mean_size": 1.7, "mean_absolute_difference_in_changes_between_members_as_percent_of_their_mean_size": null}, "RPBE against r²SCAN+rVV10": {"on_each_member's_sign": {"agree": 3, "disagree": 0}, "on_each_pair's_order": {"agree": 1, "disagree": 0, "too_close_to_tell": 2}, "mean_difference": 1.04, "mean_absolute_difference_as_percent_of_the_mean_size": 27.0, "mean_absolute_difference_in_changes_between_members_as_percent_of_their_mean_size": null}}}]}